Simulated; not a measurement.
{"fragment": "Ir(acac)3", "formula": "IrC15H21O6", "abbreviations": {"acac": "acetylacetonate, C5H7O2"}, "face": "Ir(100)", "about": "Part of a network of reactions for the thermal atomic layer deposition of Ir on itself. The slab was cut from the crystal at rev-vdW-DF2's lattice (a = 3.859 Å), and is 7.7 Å thick, with its lowest 60% of atoms held. In rev-vdW-DF2 its surface energy is 22% above that of the lowest face that was tried, (111). In rev-vdW-DF2's tests of this slab with Cl, CO and an adatom, a finer k-mesh than the energies' moved an energy of adsorption by up to 0.009 eV (0.5%), a wider cell (where the site was the same) by 0.02 eV (0.9%), and more held layers by 0.06 eV (3.3%), where the percentages are of those energies' mean size. This face is as it was cut. A real clean Ir(100) takes on a denser, nearly hexagonal top layer, which many adsorbates undo, and which wasn't calculated.", "method": "Plane-wave PAW DFT. rev-vdW-DF2 made the structures and vibrations, from starts that learned potentials proposed, and r²SCAN+rVV10, optB88-vdW and RPBE are single points on those structures. optB88-vdW is close kin to rev-vdW-DF2, so their agreement shows little, and RPBE has no dispersion, so it binds large fragments too weakly. A star marks what is adsorbed. Each fragment is alone in its cell on a clean face, where a film that grows is crowded and rough. Energies are electronic, with no zero-point energy unless they say so. The slab is Ir125, with its lowest 75 atoms held, in a cell of 1.86 nm² by 30 Å, with a dipole correction. Its k-mesh is 2×2 shifted for structures and 3×3 shifted for energies, which are extrapolated from a Gaussian smearing of 0.2 eV. Each energy had a search for lower electronic states. rev-vdW-DF2's also tested for a magnet, and the other methods have spin only where it found one. Free molecules and solids were relaxed in rev-vdW-DF2 too, in cells and meshes of their own, and each method has one cutoff for them and the slab. Atoms count as bonded within 1.22 times the sum of their covalent radii plus 0.1 Å, and hollows of different stacking aren't told apart. Wavenumbers are with the slab held still, so by the reduced mass the stretch of a bond to one of its atoms is too low, by up to about half where that atom is much the lighter.", "search": "The learned potential PET-MAD relaxed 112 starts, which were made by bringing the free molecule down onto the face, so a form that lies behind a barrier isn't among them. It then tried 96 changes to the lowest. Another learned potential relaxed 144 more starts. DFT relaxed 3 of the proposed structures. Its metal stayed off the slab. ", "known_errors": ["Against 9 binding energies of H, O and small molecules on Ru, Rh and Ir, derived from measurements, the mean absolute error was 0.33 eV (29% of the mean size) in rev-vdW-DF2, 0.49 (43%) in r²SCAN+rVV10, 0.33 (29%) in optB88-vdW and 0.29 (25%) in RPBE. In rev-vdW-DF2, all of them were too strong. RPBE's error is mostly that of NH₃ and two alkanes, which it binds too weakly or not at all. In rev-vdW-DF2, 7 differences between them of over 0.2 eV (0.61 on average) were 25% off, and 100% had the right sign. So rev-vdW-DF2 missed our pass mark (0.2 eV and 25%, with differences under 50% off and 85% right in sign). Trends between faces are barely tested. No measured case had a halogen, a precursor or a large ligand, or was on Mo or a compound.", "In all 26 whole reactions that were checked against tabulated enthalpies (of metal halides, carbonyls and RuO₄), all four methods put the way from the gaseous precursor to the film too far uphill, by a mean 1.6 to 1.9 eV a molecule (47% to 57% of the mean size). Their spread doesn't show this error, and how it's shared among the steps is unknown.", "A random 75 early fragments were searched again, about three times as hard and from another seed. In rev-vdW-DF2 that found a state over 0.1 eV lower (3% of a mean formation energy) in 6 of them, by at most 0.8 eV. The larger ones among them had had about 50 to 65 starts on PET-MAD, where later ones have 112."], "adsorption_energy_eV": {"reaction": "Ir(acac)3(g) → Ir(acac)3*", "rev-vdW-DF2": -3.12, "r²SCAN+rVV10": -3.92, "optB88-vdW": -3.13, "RPBE": 0.43, "range": "4.35 eV, 164% of their mean size (0.80 eV without RPBE)", "signs": "differ, but only by RPBE's"}, "formation_energy_eV": {"reaction": "Ir(solid) + 15 CH4(g) + 6 H2O(g) → Ir(acac)3* + 25.5 H2(g)", "rev-vdW-DF2": 14.17, "r²SCAN+rVV10": 15.4, "optB88-vdW": 13.54, "RPBE": 20.65, "range": "7.11 eV, 45% of their mean size (1.86 eV without RPBE)", "signs": "agree"}, "desorption": {"about": "Whole, by detailed balance with an ideal gas, assuming that every collision sticks with no barrier, on 15 sites a nm². It may react sooner. The adsorbate's atoms vibrate harmonically on a rigid slab, with imaginary modes and those under 50 cm⁻¹ raised to that, which understates the entropy of what is loosely bound.", "°C": [200, 300, 400], "rev-vdW-DF2_zero_point_change_on_adsorbing_eV": -0.04, "free_energy_of_adsorption_at_10_Pa_eV": {"rev-vdW-DF2": [-1.35, -0.97, -0.6], "r²SCAN+rVV10": [-2.16, -1.78, -1.4], "optB88-vdW": [-1.37, -0.99, -0.61]}, "log10_rate_constant_per_s": {"rev-vdW-DF2": [-10.8, -5.0, -1.0], "r²SCAN+rVV10": [-19.4, -12.1, -7.0], "optB88-vdW": [-11.0, -5.2, -1.1], "range": [8.6, 7.1, 6.0]}, "unbound_at_this_structure_or_too_weakly_bound_for_a_rate_in": ["RPBE"]}, "in_rev-vdW-DF2": {"bonded": "C to 1 Ir (×4); O to 1 Ir (×2)", "bonds_to_the_slab_Å": {"C20–Ir(s)": [2.1], "O21–Ir(s)": [2.19], "C22–Ir(s)": [2.22], "C34–Ir(s)": [2.1], "O35–Ir(s)": [2.19], "C36–Ir(s)": [2.22]}, "own_bonds_Å": {"C2–C6": 1.5, "Ir1–O7": 2.02, "C6–O7": 1.29, "C6–C8": 1.4, "C8–C10": 1.4, "C10–C11": 1.5, "Ir1–O15": 2.02, "C10–O15": 1.29, "C16–C20": 1.52, "Ir1–O21": 2.02, "C20–O21": 1.42, "C20–C22": 1.51, "C22–C24": 1.45, "C24–C25": 1.5, "Ir1–O29": 2.01, "C24–O29": 1.27, "C30–C34": 1.52, "Ir1–O35": 2.02, "C34–O35": 1.42, "C34–C36": 1.51, "C36–C38": 1.45, "C38–C39": 1.5, "Ir1–O43": 2.01, "C38–O43": 1.27}, "bader_charge_e": -0.35, "bader_charges_e": {"Ir1": 1.59, "C2": 0.02, "C6": 0.73, "O7": -1.06, "C8": -0.05, "C10": 0.73, "C11": 0.02, "O15": -1.06, "C16": 0.02, "C20": 0.38, "O21": -0.96, "C22": -0.12, "C24": 0.77, "C25": 0.01, "O29": -1.06, "C30": 0.02, "C34": 0.38, "O35": -0.96, "C36": -0.12, "C38": 0.77, "C39": 0.01, "O43": -1.06}, "work_function_eV": {"clean": 5.81, "with_it": 4.15}, "d_band_centre_of_the_bonded_atoms_when_clean_eV": -2.03, "largest_move_of_a_slab_atom_Å": 0.12, "wavenumbers_cm-1": "15 41 47 53 75 77 81 86 91 95 107 116 146 155 169 182 188 198 201 211 219 224 226 232 251 255 264 272 275 280 302 309 326 339 385 387 430 451 452 463 508 509 523 531 537 598 604 632 633 637 651 687 705 707 774 781 782 847 848 914 916 931 941 946 947 987 988 1004 1010 1011 1014 1018 1018 1018 1021 1046 1048 1124 1125 1188 1188 1189 1268 1336 1337 1341 1341 1349 1350 1352 1353 1395 1401 1401 1402 1404 1413 1414 1415 1416 1422 1422 1426 1452 1475 1497 1523 1531 2923 2924 2931 2931 2945 2946 2956 2956 2992 2992 2998 2999 3006 3006 3011 3011 3034 3035 3055 3056 3114", "poses_and_their_eV_above_it_on_the_structures_mesh": [["C to 1 Ir (×4); O to 1 Ir (×2)", 0.0], ["C to 1 Ir (×4); O to 1 Ir (×2)", 0.66]], "structure_Å": "Ir1 0.00 0.00 3.53; C2 1.94 1.61 7.01; H3 2.96 1.34 6.72; H4 1.81 1.44 8.09; H5 1.81 2.68 6.79; C6 0.96 0.81 6.20; O7 1.09 0.97 4.93; C8 0.01 -0.01 6.83; H9 0.02 -0.02 7.92; C10 -0.94 -0.82 6.20; C11 -1.91 -1.63 7.01; H12 -2.94 -1.33 6.75; H13 -1.82 -2.69 6.76; H14 -1.76 -1.49 8.09; O15 -1.08 -0.97 4.93; C16 -2.01 -3.01 2.90; H17 -3.00 -2.57 2.73; H18 -1.74 -2.87 3.96; H19 -2.06 -4.09 2.68; C20 -0.97 -2.34 2.00; O21 -1.06 -0.92 2.08; C22 0.42 -2.93 2.10; H23 0.34 -4.03 2.17; C24 1.47 -2.47 2.98; C25 2.63 -3.37 3.31; H26 2.59 -4.31 2.74; H27 3.58 -2.87 3.08; H28 2.61 -3.58 4.39; O29 1.48 -1.36 3.60; C30 2.00 3.01 2.90; H31 2.06 4.09 2.68; H32 1.73 2.87 3.96; H33 3.00 2.57 2.73; C34 0.97 2.34 2.00; O35 1.06 0.93 2.08; C36 -0.42 2.93 2.10; H37 -0.34 4.03 2.17; C38 -1.47 2.47 2.98; C39 -2.63 3.37 3.31; H40 -2.59 4.31 2.74; H41 -3.58 2.86 3.08; H42 -2.62 3.58 4.39; O43 -1.48 1.36 3.60; Ir(s) -1.37 -2.75 -0.02; Ir(s) -1.40 -0.04 0.10; Ir(s) 1.35 -2.74 0.09; Ir(s) 1.37 2.75 -0.02; Ir(s) 1.40 0.04 0.10; Ir(s) -1.35 2.75 0.09"}, "run_times": ["a search for a fragment's poses with the learned potential PET-MAD (168 atoms): 1,965 s on 16 vCPUs (AMD EPYC).", "relaxations with a learned potential, and not DFT (168 atoms): 61 s on one shared H100.", "rev-vdW-DF2 relaxation of a slab, 4 runs (125 to 168 atoms): 186 to 4,393 s each on 16 vCPUs (AMD EPYC, Intel Xeon).", "a run of the DFT code that needed more memory, 2 runs (125 to 168 atoms): 231 to 268 s each on 16 vCPUs (AMD EPYC).", "rev-vdW-DF2 single point on a slab, with a search for lower electronic states, 2 runs (125 to 168 atoms): 959 to 1,083 s each on 32 vCPUs (AMD EPYC, Intel Xeon).", "r²SCAN+rVV10 single point on a slab, with a search for lower electronic states, 2 runs (125 to 168 atoms): 1,051 to 1,277 s each on 16 vCPUs (Intel Xeon).", "optB88-vdW single point on a slab, with a search for lower electronic states, 2 runs (125 to 168 atoms): 213 to 556 s each on 16 vCPUs (AMD EPYC, Intel Xeon).", "RPBE single point on a slab, with a search for lower electronic states, 2 runs (125 to 168 atoms): 152 to 294 s each on 16 vCPUs (AMD EPYC).", "rev-vdW-DF2 single point on a slab, with a search for lower electronic states (125 atoms): 294 s on 16 vCPUs (Intel Xeon).", "rev-vdW-DF2 force constants of an adsorbate by finite differences in the DFT code, 8 runs (168 atoms): 1,794 to 2,714 s each on 16 vCPUs (AMD EPYC, Intel Xeon)."]}